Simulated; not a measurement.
{"formula": "CaYIn6", "space_group": "P4/mmm", "property": "plasma frequency and Fermi velocity", "method": {"name": "r²SCAN", "program": "The DFT code and BoltzTraP2 26.3.1", "known_error": "In our tests on 28 metals, its plasma frequencies missed the measured ones by 13% in the median and were mostly too high, most of all in the magnets Fe and FeSn, at 1.7 and 2.6 times the measured."}, "notes": ["BoltzTraP2 interpolated the bands from 660 irreducible k-points. The sums over the Fermi surface are at 300 K, without spin–orbit coupling. The plasma frequency is Drude's, unscreened. All electrons are taken to have one mean free path λ, which isn't calculated. Correlations that make electrons heavier are left out."], "values": {"plasma_frequency_eV": 6.18, "rms_fermi_velocity_1e5_m_per_s": 9.0, "resistivity_times_mean_free_path_1e-16_ohm_m2": 12.3, "lowest_plasma_frequency_eV": 6.05, "highest_plasma_frequency_eV": 6.43, "resistivity_times_mean_free_path_along_best_axis_1e-16_ohm_m2": 11.6, "resistivity_times_mean_free_path_along_worst_axis_1e-16_ohm_m2": 12.8}, "structure": {"cell": {"a": 4.638, "c": 9.302}, "sites": [["Ca", "1a", 0, 0, 0], ["Y", "1b", 0, 0, 0.5], ["In", "1c", 0.5, 0.5, 0], ["In", "1d", 0.5, 0.5, 0.5], ["In", "4i", 0, 0.5, 0.2509]], "relaxed_in": "r²SCAN", "starting_structure": "a calculated one, made by putting other elements into a structure from the Materials Project or the Crystallography Open Database and relaxing it with the learned potential PET-OMat"}, "ground_state": {"method": "r²SCAN", "program": "dft", "energy_above_hull_meV_per_atom": 20, "magnetic_order": "none"}, "notes_on_the_results": {"notes": ["The plasma frequency is 6.05 eV in the ab plane and 6.43 along c, with a root mean square of 6.18. On their own k-mesh, these sums have 0.45 states per eV and atom at the Fermi level.", "The resistivity times λ is 12.8 × 10⁻¹⁶ Ω m² in the ab plane and 11.6 along c, with a harmonic mean of 12.3."]}, "run_times": {"this_property": ["r²SCAN single point with band energies, 2 runs (8 atoms, 216 k-points): 16 s (bands at 50 k-points) and 18 s (bands at 108 k-points) on 4 vCPUs (AMD EPYC).", "r²SCAN single point with band energies, 5 runs (8 atoms, 216 k-points): from 16 s (bands at 256 k-points) to 20 s (bands at 320 k-points) on 16 vCPUs (AMD EPYC), summing to 87 s.", "BoltzTraP2, band interpolation and Boltzmann transport, 4 runs (8 atoms, 5 bands): from 10 s (50 irreducible k-points) to 14 s (660 irreducible k-points) on 4 vCPUs (Intel Xeon), summing to 46 s.", "Together these used 29 vCPU-minutes."]}}